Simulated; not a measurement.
{"formula": "C36H24N6O8S4Zn2", "space_group": "P-1", "property": "spin–orbit splittings at the band edges", "method": {"name": "r²SCAN with spin–orbit coupling", "program": "dft", "known_error": "In our tests on 11 semiconductors with no atom heavier than tellurium, r²SCAN's split-off energies were typically 5% under the measured ones (in Carrier and Wei, arXiv:cond-mat/0403409), while its gaps are usually too narrow, and its spin splittings have had only one test against measurement (Sakano et al., arXiv:1205.3005)."}, "notes": ["The bands, and so the gap, were made self-consistent with spin–orbit coupling, with no atom moved.", "The crystal has an inversion, which with time reversal keeps every level twofold, so no band's spins are split.", "Coordinates of k are in the reciprocal axes of the conventional cell.", "The remaining notes are on the crystal's structure and ground state.", "The gap in r²SCAN+rVV10 is typically 20 to 30% too narrow, by our tests."], "structure": {"cell": {"a": 7.982, "b": 10.317, "c": 12.02, "alpha": 68.58, "beta": 76.69, "gamma": 82.31}, "sites": [["N", "2i", -0.0031, 0.4027, 0.2179], ["N", "2i", 0.275, 0.964, 0.8079], ["N", "2i", 0.3251, 0.6217, 0.5181], ["H", "2i", 0.0296, 0.1557, 0.4517], ["H", "2i", 0.0461, 0.7519, 0.0225], ["H", "2i", 0.0591, 0.8689, 0.3207], ["H", "2i", 0.0615, 0.0776, 0.8647], ["H", "2i", 0.1755, 0.027, 0.4131], ["H", "2i", 0.1391, 0.3761, 0.4708], ["H", "2i", 0.1849, 0.5487, 0.2592], ["H", "2i", 0.2382, 0.3022, 0.2184], ["H", "2i", 0.2811, 0.5972, 0.9559], ["H", "2i", 0.3714, 0.8899, 0.5501], ["H", "2i", 0.4194, 0.804, 0.3864], ["H", "2i", 0.4781, 0.8513, 0.7396], ["Zn", "2i", 0.3867, 0.9515, 0.9465], ["C", "2i", 0.0339, 0.7088, 0.9552], ["C", "2i", 0.0601, 0.0678, 0.6889], ["C", "2i", 0.076, 0.0463, 0.4857], ["C", "2i", 0.1152, 0.2623, 0.0938], ["C", "2i", 0.1425, 0.5698, 0.8312], ["C", "2i", 0.1265, 0.0391, 0.7923], ["C", "2i", 0.1479, 1.0172, 0.5974], ["C", "2i", 0.1236, 0.3218, 0.1791], ["C", "2i", 0.1648, 0.6228, 0.9183], ["C", "2i", 0.2004, 0.4725, 0.4485], ["C", "2i", 0.2268, 0.568, 0.331], ["C", "2i", 0.2526, 0.5046, 0.5385], ["C", "2i", 0.2599, 0.1697, 0.0575], ["C", "2i", 0.2999, 0.9356, 0.6163], ["C", "2i", 0.3087, 0.6895, 0.3068], ["C", "2i", 0.3595, 0.9126, 0.7216], ["C", "2i", 0.355, 0.7102, 0.4037], ["C", "2i", 0.3516, 0.7951, 0.1825], ["O", "2i", 0.2267, 0.0931, 0.0048], ["O", "2i", 0.2829, 0.7911, 0.0989], ["O", "2i", 0.4033, 0.1738, 0.0832], ["O", "2i", 0.4556, 0.884, 0.1687], ["S", "2i", 0.2179, 0.3784, 0.6879], ["S", "2i", 0.3149, 0.46, 0.7868]], "relaxed_in": "r²SCAN+rVV10", "starting_structure": "a measured one from the Crystallography Open Database"}, "values": {"r²SCAN_gap_without_the_coupling_eV": 3.08, "r²SCAN_gap_with_the_coupling_eV": 3.08, "valence_top_at": "zone-boundary point k = (0, 0.5, 0)", "conduction_bottom_at": "zone-boundary point k = (0, 0, 0.5)", "valence_spin_splitting_meV": 0, "valence_spin_splitting_coefficient_α_eV_Å": 0, "conduction_spin_splitting_meV": 0, "conduction_spin_splitting_coefficient_α_eV_Å": 0}, "ground_state": {"method": "r²SCAN+rVV10", "program": "dft", "energy_above_hull_meV_per_atom": 241, "magnetic_order": "none"}, "notes_on_the_results": {"notes": ["Without the coupling, neither edge is a threefold level that lies clear of the other bands, so no split-off energy is given.", "The remaining notes are on the crystal's structure and ground state.", "Its volume ends 8% smaller than in the measured structure from which it began. The calculation leaves out thermal and zero-point expansion."]}, "run_times": {"this_property": ["r²SCAN single point, 2 runs (80 atoms): 11 s (12 k-points) and 23 s (45 k-points) on 16 vCPUs (AMD EPYC).", "r²SCAN single point with band energies, 2 runs (80 atoms, 12 k-points): 38 s (bands at 61 k-points) and 48 s (bands at 75 k-points) on 16 vCPUs (AMD EPYC).", "r²SCAN+SOC single point with band energies (80 atoms, 12 k-points, with a search for the band edges over many further k-points): 60 s on 16 vCPUs (AMD EPYC).", "Together these used 48 vCPU-minutes."]}}